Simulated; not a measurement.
{"formula": "SrBiO3", "space_group": "P2_1/c", "property": "lattice thermal conductivity", "of": {"temperature_K": 300}, "method": {"name": "the phonons' Boltzmann equation with three-phonon, four-phonon and isotope scattering, and wave-like tunnelling between branches, on forces from r²SCAN", "program": "The DFT code, phono3py 4.13 and FourPhonon 1.3, with our own scripts for the force constants", "known_error": "In our test of r²SCAN near 300 K on 7 crystals with such strongly damped phonons, it was typically a factor of 1.4 from the measured value, and mostly too low."}, "notes": ["The conductivity is a mean over directions, for the perfect lattice as it is at 0 K, whether or not that survives to this temperature.", "The force constants were fitted to the forces in 70 randomly displaced supercells, with Born charges found by perturbation theory with r²SCAN.", "The strongest bonds set the cubic forces' share, which says little of a loosely held atom.", "The carriers' medians are weighted by the heat that each mode carries, and that of the free path needn't be the product of the other two. These medians follow whichever modes still carry the heat, so more scattering can raise them.", "Branches are counted from the lowest at each wavevector.", "The phonons' mesh has 315 wavevectors, and a listed mode's share of the heat is that of all its equivalent wavevectors together. The modes nearest Γ also stand for the longer waves that the mesh misses, so their shares, and those of the lowest frequencies, depend on the mesh. The four-phonon rates are sampled at random, so the lifetime and share of a mode that is scattered mostly that way can be far off.", "Tunnelling between branches is in the conductivity, and is left out of the shares of the heat and of the medians. Tunnelling isn't calculated again for any figure in grains, with one isotope or without four-phonon scattering.", "The grains' walls are taken to scatter every phonon.", "Wavevectors q are in the reciprocal axes of the conventional cell.", "The vibrations are calculated without spin–orbit coupling, which can shift them with such heavy atoms.", "The remaining notes are on the crystal's structure and ground state.", "With spin–orbit coupling a gap in r²SCAN is usually too narrow, so it needn't be nearer the real one than the gap without."], "caution": "Some of these results are doubtful; see the notes after them.", "structure": {"cell": {"a": 5.947, "b": 6.128, "c": 10.363, "beta": 124.94}, "sites": [["Sr", "4e", 0.2366, 0.0502, 0.7507], ["Bi", "2a", 0, 0, 0], ["Bi", "2d", 0.5, 0, 0.5], ["O", "4e", 0.1298, 0.2154, 0.4413], ["O", "4e", 0.2345, 0.6932, 0.4476], ["O", "4e", 0.3419, 0.0417, 0.2376]], "relaxed_in": "r²SCAN", "starting_structure": "a measured one from the Crystallography Open Database"}, "values": {"conductivity_W_per_m_K": 1.9, "conductivity_by_axis_W_per_m_K": {"a": 1.9, "b": 1.8, "c": 1.9}, "isotopically_pure_conductivity_W_per_m_K": 1.9, "conductivity_in_100_nm_grains_W_per_m_K": 1.6, "lattice_thermal_diffusivity_mm2_per_s": 0.81, "isochoric_heat_capacity_MJ_per_m3_K": 2.33, "heat_carriers": {"median_free_path_nm": 16, "median_speed_km_per_s": 2.3, "median_lifetime_ps": 6.1, "percent_of_heat_capacity_that_carries_half_the_heat": 0.53}, "frequency_below_which_heat_is_carried_cm-1": {"50%": 45, "90%": 294}, "percent_of_heat_by_frequency_cm-1": {"0 to 50": 53, "50 to 100": 26, "100 to 150": 6, "150 to 200": 2, "200 to 250": 2, "250 to 300": 2, "300 to 350": 2, "350 to 400": 3, "400 to 450": 3, "over 450": 2}, "percent_of_heat_by_branch": {"1": 20, "2": 21, "3": 25, "4": 2, "5": 1, "6": 2, "7 to 60": 29}, "modes_that_carry_the_most_heat": [{"branch": 3, "at": "q = (1/9, 0, −1/5)", "equivalent_wavevectors": 2, "frequency_cm-1": 34, "speed_km_per_s": 4.7, "lifetime_ps": 18, "percent_of_heat": 4.3}, {"branch": 3, "at": "q = (0, 1/7, 0)", "equivalent_wavevectors": 2, "frequency_cm-1": 40, "speed_km_per_s": 5.0, "lifetime_ps": 12, "percent_of_heat": 3.7}, {"branch": 3, "at": "q = (1/9, 0, 0)", "equivalent_wavevectors": 2, "frequency_cm-1": 37, "speed_km_per_s": 4.6, "lifetime_ps": 14, "percent_of_heat": 3.2}, {"branch": 3, "at": "q = (0, 0, 1/5)", "equivalent_wavevectors": 2, "frequency_cm-1": 40, "speed_km_per_s": 4.9, "lifetime_ps": 11, "percent_of_heat": 3.0}, {"branch": 3, "at": "q = (0, 1/7, 1/5)", "equivalent_wavevectors": 4, "frequency_cm-1": 56, "speed_km_per_s": 4.7, "lifetime_ps": 6.4, "percent_of_heat": 2.8}, {"branch": 3, "at": "q = (1/9, 1/7, −1/5)", "equivalent_wavevectors": 4, "frequency_cm-1": 53, "speed_km_per_s": 4.6, "lifetime_ps": 6.2, "percent_of_heat": 2.6}, {"branch": 2, "at": "q = (0, 0, 1/5)", "equivalent_wavevectors": 2, "frequency_cm-1": 22, "speed_km_per_s": 2.7, "lifetime_ps": 31, "percent_of_heat": 2.6}, {"branch": 1, "at": "q = (1/9, 0, −1/5)", "equivalent_wavevectors": 2, "frequency_cm-1": 20, "speed_km_per_s": 2.7, "lifetime_ps": 26, "percent_of_heat": 2.0}], "heat_capacity_weighted_anharmonic_linewidth_percent_of_frequency": 5.6, "cubic_forces_at_classical_thermal_displacements_percent_of_harmonic": 19, "four_phonon_percent_of_heat_carrying_phonons_scattering": 17, "tunnelling_percent_of_conductivity": 29}, "ground_state": {"method": "r²SCAN", "program": "dft", "energy_above_hull_meV_per_atom": 0, "magnetic_order": "none"}, "notes_on_the_results": {"notes": ["The conductivity would be 16% higher without four-phonon scattering, and unchanged in the relaxation-time approximation.", "Our own correction for the longest sound waves, which phono3py's mesh samples poorly, gives 13% of the conductivity.", "At 300 K its phonons are strongly damped. Heat then also shifts their frequencies, which is left out, and can change the value by a third or more.", "A separate calculation of its harmonic spectrum, by frozen waves, found no imaginary mode at its own wavevectors.", "The remaining notes are on the crystal's structure and ground state.", "Learned potentials relaxed some other structures of this formula and put them higher, and DFT didn't calculate them, so one may still be lower.", "At its size, the gap in r²SCAN is typically 20 to 40% too narrow, by our tests, and can be under half the real one."]}, "run_times": {"this_property": ["Drawing of randomly displaced supercells: 2 s on 4 vCPUs (AMD EPYC).", "r²SCAN single point, 74 runs: from 8 s to 51 s (both of those: 80 atoms, 4 k-points) on 16 vCPUs, summing to 25 min.", "r²SCAN DFPT permittivity and Born charges with their ground state (20 atoms, 72 k-points, further k-points of its own for the field's response): 1.9 min on 16 vCPUs (AMD EPYC).", "phono3py and FourPhonon, phonon Boltzmann transport with three-phonon scattering and randomly sampled four-phonon processes, after a fit of force constants to given forces (20 atoms, 315 three-phonon q-points): 5.7 min on 16 vCPUs (AMD EPYC).", "Together these used 8.6 vCPU-hours."]}}